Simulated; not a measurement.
{"formula": "Ta2Ni3S8", "space_group": "Pbam", "property": "effective masses", "method": {"name": "r²SCAN without spin–orbit coupling or phonons, as the bare bands' conductivity masses, averaged over each edge's carriers at 300 K", "program": "The DFT code and BoltzTraP2 26.3.1", "known_error": "We have no test on the edges of a gap that may lie between d levels, whose masses depend strongly on the functional."}, "notes": ["A carrier's mass is the harmonic mean over directions.", "The distance to the next band is the least at one k-point, among the states within 0.1 eV of the edge.", "Spin–orbit coupling splits a degenerate valence top, and can make the holes' density-of-states mass lighter.", "Coordinates of k are in the reciprocal axes of the conventional cell."], "caution": "Some of these results are doubtful; see the notes after them.", "structure": {"cell": {"a": 10.36, "b": 14.264, "c": 3.327}, "sites": [["Ni", "2a", 0, 0, 0], ["Ni", "4g", 0.1484, 0.2681, 0], ["Ta", "4h", 0.1888, 0.8742, 0.5], ["S", "4g", 0.015, 0.8455, 0], ["S", "4g", 0.2122, -0.0002, 0], ["S", "4h", 0.0788, 0.3604, 0.5], ["S", "4h", 0.2321, 0.7086, 0.5]], "relaxed_in": "r²SCAN", "starting_structure": "a measured one from the Crystallography Open Database"}, "values": {"electron_mass_mₑ": 0.79, "electron_masses_by_direction_mₑ": {"along c": 0.31, "along a": 3.1, "along b": 3.7}, "electron_density_of_states_mass_mₑ": 2.0, "effective_density_of_conduction_states_at_300_K_per_cm3": 6.9e+19, "conduction_bottom_at": "zone-boundary point k = (0, 0, 0.5)", "distance_to_the_next_conduction_band_eV": 0.0, "hole_mass_mₑ": 2.6, "hole_masses_by_direction_mₑ": {"along a": 2.4, "along c": 2.5, "along b": 3.0}, "hole_density_of_states_mass_mₑ": 4.5, "effective_density_of_valence_states_at_300_K_per_cm3": 2.4e+20, "valence_top_at": "zone-boundary point k = (0, 0.5, 0)", "distance_to_the_next_valence_band_eV": 0.0}, "ground_state": {"method": "r²SCAN", "program": "dft", "energy_above_hull_meV_per_atom": 0, "magnetic_order": "none"}, "notes_on_the_results": {"notes": ["Two bands meet at the valence top.", "HSE06 puts the valence top near k = (0.45, 0, 0.07), so the holes' masses may differ from these.", "The remaining notes are on the crystal's structure and ground state.", "At its size, the gap in r²SCAN is typically 20 to 40% too narrow, by our tests, and can be under half the real one."]}, "run_times": {"this_property": ["r²SCAN single point with band energies, 6 runs (26 atoms, 60 k-points): from 12 s (bands at 30 k-points) to 53 s (bands at 320 k-points) on 16 vCPUs (AMD EPYC), summing to 3.5 min.", "BoltzTraP2, band interpolation and Boltzmann transport (26 atoms, 10 bands, 675 irreducible k-points): 12 s on 4 vCPUs (AMD EPYC).", "Together these used 57 vCPU-minutes."]}}